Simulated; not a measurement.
{"formula": "NaSrRu2O8", "space_group": "I-4", "property": "band gap", "method": {"name": "HSE06, without phonons or spin–orbit coupling", "program": "dft", "known_error": "In our tests HSE06 and r²SCAN disagreed on which magnets are half-metals, as on Co₂MnSi and Co₂FeSi, and we have no test of one spin's gap against measurement."}, "notes": ["HSE06 exaggerates a metal's splitting of the spins, and can make a half-metal of one that really has no such gap, or no moments.", "The calculation keeps the crystal's symmetry, so it could miss a gap that needs orbitals or charges to order, or atoms to pair.", "Spin–orbit coupling, which is left out, can open a gap in a partly filled 4d or 5d shell.", "An atomic sphere holds only a third to three quarters of a 4d or 5d ion's spin.", "The remaining notes are on the crystal's structure and ground state.", "Without a U, r²SCAN can turn an insulating oxide or halide with moments into a metal.", "r²SCAN can give a metal moments that are too large, or that the real one lacks, and can choose the wrong order."], "caution": "The crystal's structure or ground state is in some doubt; see the notes after the results.", "values": {"band_gap_eV": 0.0, "gap_of_one_spin_eV": 2.95, "sizes_of_the_largest_moments_within_atomic_spheres_μB": {"Ru": 0.76, "O": 0.15}}, "structure": {"cell": {"a": 5.329, "c": 11.951}, "sites": [["Na", "2a", 0, 0, 0], ["Sr", "2c", 0, 0.5, 0.25], ["Ru", "2b", 0, 0, 0.5], ["Ru", "2d", 0, 0.5, 0.75], ["O", "8g", 0.1331, 0.2579, 0.8294], ["O", "8g", 0.1383, 0.7618, 0.4207]], "relaxed_in": "r²SCAN", "starting_structure": "a calculated one from the Alexandria database"}, "ground_state": {"method": "r²SCAN", "program": "dft", "energy_above_hull_meV_per_atom": 25, "band_gap_eV": 0.0, "magnetic_order": "ferromagnetic", "kind_of_order_is_decided_in_this_method": false}, "notes_on_the_results": {"notes": ["It is a half-metal in HSE06: the minority spin has a gap of 2.95 eV, with the Fermi level about 2.2 eV above the gap's lower edge.", "In r²SCAN it is a half-metal too.", "The remaining notes are on the crystal's structure and ground state.", "The magnetic order is undecided, since the lowest states are too close to rank with confidence.", "The Ru ions lie on a symmetry axis and, by a rough count from the net moment, may have their d level partly filled. Uniform strains that split it led to no clearly lower state, but no run started from a Jahn–Teller distortion that alternates from ion to ion. So r²SCAN could have missed a gap that needs such a distortion, or an order of the orbitals or charges.", "The ground state leaves out spin–orbit coupling, which is strong on Ru, and can change or remove the moments, and with them the order and any gap."]}, "run_times": {"this_property": ["HSE06 single point with band energies, 2 runs (12 atoms, 75 k-points, bands at 6 k-points, spin-polarised): 84 to 91 s each on 16 vCPUs (Intel Xeon).", "PBEsol+U single point, 4 runs (12 atoms, 16 k-points, spin-polarised): 7 to 26 s each on 4 vCPUs (Intel Xeon), summing to 64 s.", "PBEsol+U search for the lowest filling of the orbitals (12 atoms, 16 k-points, spin-polarised, light settings): 1.9 min on 4 vCPUs (Intel Xeon).", "Together these used 59 vCPU-minutes."]}}